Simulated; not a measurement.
{"material": "ZnO with Cd on 8.33% of the cation sites, as a (0001) film at +1% biaxial strain", "series": ["ZnO with 4 X on cation sites, in a cell of 48 formula units, as a film at +1% strain: the element X changes", "ZnO with 4 Cd on cation sites, in a cell of 48 formula units, as a film: the strain changes", "ZnO with n Cd on cation sites, in a cell of 48 formula units, as a film at +1% strain: the number n changes"], "method": "Plane-wave PAW DFT in our DFT code, with static nuclei, in a neutral periodic cell of 48 formula units, Zn44Cd4O48. Structures were searched with the learned potential PET-MAD, which also proposed the steps, and relaxed on r²SCAN+rVV10's forces at the k-point (¼, ¼, ¼). Values in r²SCAN, PBEsol and LDA are each relaxed again in that functional, on its own lattice, and HSE06's are single points on the r²SCAN+rVV10 structures. Energies, gaps and charges are taken on four k-points that include Γ, after a search for lower electronic states, which also tries spin in the main method, and in the others if the gap is narrow. A gap is between the last filled and the first empty level there, a defect's included. The smooth cutoff is centred at 570 eV, or 510 eV in HSE06. The film is a bulk cell with no surfaces, whose plane is held at this strain from the same composition's stress-free wurtzite phase (positive is tensile). Its height is free. The cations are in one fixed quasi-random arrangement. VASP 6.6.1 repeated the r²SCAN+rVV10 points at (¼, ¼, ¼) and 600 eV. Coordinations are Hoppe's effective ones, with their weighted bond lengths. The layered structure is the wurtzite's own cell, relaxed with each column's mean buckling held at zero, so it needn't be a minimum. Two cells' levels are lined up by the mean electrostatic potential at their O atoms. There is no vibrational, surface or interface energy.", "known_errors": ["The checks against measurements give mean differences, for r²SCAN+rVV10 unless another method is named. Our marks were set beforehand. A value's is in brackets, and changes between compositions or stresses have to be within 50% of their size, with 80% going the right way.", "The lattice constant a, against AlScN and GaScN films: 0.8% off on 13 values (mark 1%); the changes are 31% off; 9 of 9 go the right way. This met our marks.", "The ratio c/a, against AlScN, AlBN, GaScN and ZnMgO films: 0.9% off on 20 values (mark 1.5%); the changes are 33% off; 12 of 12 go the right way. This met our marks.", "The HSE06 gap, against AlScN, AlBN, AlYN and ZnMgO films: 12% off on 13 values (mark 10%); the changes are 39% off; 7 of 8 go the right way. This missed our marks.", "The dopant's share past which rock salt is lower than wurtzite, against where it first appears in films: 33% off on 4 values (mark 25%). This missed our marks. It's 49% against 35 to 40% in AlScN, 37% against 58% in ZnMgO, and 19% against 30% in AlCrN.", "Other dopants weren't checked, nor the effects of vacancies or strain.", "VASP's r²SCAN+rVV10 differs by 1% on 7 energies (of 339 meV per formula unit on average).", "In undoped crystals, on 33 energies (of 350 meV per formula unit on average), the differences from the RPA are 3% for r²SCAN+rVV10, 5% for r²SCAN, 9% for PBEsol, 6% for LDA and 4% for HSE06.", "A doped cell's stress-free phases are searched twice, the second time harder. So a lower form may remain.", "Another quasi-random arrangement of the dopants changed 36 energies between phases by 5% on average, and 27 meV per formula unit at most."], "energy_over_the_wurtzite_phase_meV_per_formula_unit": {"layered hexagonal (held flat)": {"r²SCAN+rVV10": 192.8, "r²SCAN": 194.1, "PBEsol": 194.3, "LDA": 209.5, "HSE06": 229.9, "r²SCAN+rVV10 in VASP": 197.9, "methods_agree_on_the_sign": "yes"}}, "lowest_of_these": {"r²SCAN+rVV10": "wurtzite", "r²SCAN": "wurtzite", "PBEsol": "wurtzite", "LDA": "wurtzite", "HSE06": "wurtzite", "r²SCAN+rVV10 in VASP": "wurtzite"}, "changes": {"from": "ZnO with Cd on 8.33% of the cation sites, as a (0001) film at 0% biaxial strain", "the layered hexagonal (held flat) phase's energy over the wurtzite phase's, in meV per formula unit": {"r²SCAN+rVV10": -49.4, "r²SCAN": -48.9, "PBEsol": -47.1, "LDA": -52.4, "HSE06": -61.1, "methods_agree_on_the_sign": "yes"}, "the wurtzite phase's gap, in eV": {"r²SCAN+rVV10": 0.01, "r²SCAN": 0.02, "PBEsol": 0.02, "LDA": 0.01, "HSE06": 0.01, "methods_agree_on_the_sign": "too close to tell"}, "the wurtzite phase's last filled and first empty levels, in eV": {"HSE06": [-0.04, -0.03]}}, "phases": {"wurtzite": {"search": "PET-MAD relaxed 17 starts, of which 17 kept this phase, and r²SCAN+rVV10 refined 1.", "r²SCAN+rVV10": {"a_A": 3.289, "c_A": 5.173, "c_over_a": 1.573, "mean_u": 0.3863, "least_and_most_buckling_of_a_column_A": [0.48, 0.62], "volume_per_cation_site_A3": 24.24, "by_element": {"Zn": {"coordination": 4.0, "bond_A": 1.976, "bader_charge_e": 1.29}, "Cd": {"coordination": 4.0, "bond_A": 2.173, "bader_charge_e": 1.22}, "O": {"coordination": 3.9, "bond_A": 1.985, "bader_charge_e": -1.28}}, "mean_stress_in_the_plane_GPa": 2.0}, "r²SCAN": {"a_A": 3.3, "c_A": 5.191}, "PBEsol": {"a_A": 3.292, "c_A": 5.196}, "LDA": {"a_A": 3.25, "c_A": 5.133}, "gap_eV": {"r²SCAN+rVV10": 1.05, "r²SCAN": 1.1, "PBEsol": 0.58, "LDA": 0.65, "HSE06": 2.36}}, "layered hexagonal (held flat)": {"r²SCAN+rVV10": {"a_A": 3.289, "c_A": 4.791, "c_over_a": 1.456, "mean_u": 0.5, "least_and_most_buckling_of_a_column_A": [0.0, 0.0], "volume_per_cation_site_A3": 22.44, "by_element": {"Zn": {"coordination": 3.3, "bond_A": 1.9, "bader_charge_e": 1.3}, "Cd": {"coordination": 4.1, "bond_A": 2.138, "bader_charge_e": 1.23}, "O": {"coordination": 3.2, "bond_A": 1.91, "bader_charge_e": -1.3}}, "mean_stress_in_the_plane_GPa": -15.6}, "r²SCAN": {"a_A": 3.3, "c_A": 4.836}, "PBEsol": {"a_A": 3.292, "c_A": 4.847}, "LDA": {"a_A": 3.25, "c_A": 4.769}, "gap_eV": {"r²SCAN+rVV10": 1.25, "r²SCAN": 1.28, "PBEsol": 0.78, "LDA": 0.88, "HSE06": 2.62}, "last_filled_and_first_empty_levels'_shifts_from_the_wurtzite_phase_eV": {"HSE06": [0.16, 0.41]}}}, "r²SCAN+rVV10_structure_of_the_wurtzite_phase": {"cell_A": [[9.868, 0.0, 0.0], [0.0, 11.394, 0.0], [0.0, 0.0, 10.347]], "fractional_positions": {"Zn": "0.9990 0.0020 0.9999; 0.1653 0.2498 0.9988; 0.0017 0.1671 0.2516; 0.1621 0.4158 0.2455; 0.9953 0.0003 0.5009; 0.1617 0.2509 0.5022; 0.9998 0.1671 0.7496; 0.1619 0.4164 0.7555; 0.9982 0.5009 0.0000; 0.1644 0.7495 0.9997; 0.0021 0.6663 0.2512; 0.1628 0.9156 0.2447; 0.9947 0.4996 0.5015; 0.1608 0.7511 0.5008; 0.0007 0.6652 0.7492; 0.1624 0.9163 0.7551; 0.3325 0.9998 0.0014; 0.5008 0.2467 0.0033; 0.3302 0.1694 0.2466; 0.5022 0.4111 0.2468; 0.5052 0.2456 0.4959; 0.3305 0.1640 0.7538; 0.3310 0.5017 0.0069; 0.4984 0.7512 0.9942; 0.3303 0.6718 0.2476; 0.5007 0.9203 0.2456; 0.5029 0.7523 0.5064; 0.3293 0.6722 0.7533; 0.5018 0.9177 0.7538; 0.6682 0.0005 0.9998; 0.8336 0.2492 0.0004; 0.6694 0.1651 0.2496; 0.8370 0.4117 0.2502; 0.6723 0.9987 0.5006; 0.8335 0.2488 0.5001; 0.6695 0.1618 0.7502; 0.8377 0.4142 0.7514; 0.6693 0.4988 0.9994; 0.8367 0.7522 0.9962; 0.8368 0.9205 0.2499; 0.6748 0.4989 0.5019; 0.8359 0.7512 0.5040; 0.6701 0.6700 0.7513; 0.8356 0.9176 0.7505", "Cd": "0.3322 0.9997 0.4960; 0.4999 0.4135 0.7498; 0.3318 0.5014 0.4892; 0.6670 0.6684 0.2481", "O": "0.0005 0.0039 0.1905; 0.1646 0.2507 0.1896; 0.9988 0.1650 0.4436; 0.1481 0.4105 0.4353; 0.0004 0.0015 0.6929; 0.1670 0.2507 0.6948; 0.9996 0.1673 0.9409; 0.1660 0.4173 0.9475; 0.9976 0.5014 0.1911; 0.1642 0.7499 0.1901; 0.9977 0.6643 0.4433; 0.1490 0.9115 0.4349; 0.9999 0.4997 0.6930; 0.1636 0.7527 0.6927; 0.0003 0.6656 0.9404; 0.1651 0.9167 0.9467; 0.3307 0.0018 0.1954; 0.5013 0.2447 0.1941; 0.3309 0.1830 0.4368; 0.5178 0.4101 0.4399; 0.3313 0.9967 0.7079; 0.4999 0.2316 0.6867; 0.3328 0.1670 0.9456; 0.4979 0.4159 0.9614; 0.3335 0.5008 0.2021; 0.4865 0.7586 0.1834; 0.3335 0.6866 0.4383; 0.5164 0.9116 0.4360; 0.3177 0.5084 0.7003; 0.4998 0.7506 0.6988; 0.3313 0.6664 0.9450; 0.5006 0.9192 0.9450; 0.6693 0.0000 0.1909; 0.8354 0.2468 0.1918; 0.6710 0.1629 0.4413; 0.8346 0.4130 0.4414; 0.6684 0.9966 0.6926; 0.8329 0.2488 0.6925; 0.6672 0.1669 0.9420; 0.8345 0.4149 0.9424; 0.6701 0.4859 0.1891; 0.8492 0.7588 0.1862; 0.6684 0.6664 0.4595; 0.8343 0.9143 0.4415; 0.6819 0.5064 0.6928; 0.8366 0.7522 0.6958; 0.6678 0.6668 0.9456; 0.8339 0.9186 0.9414"}}, "run_times": ["one phase's search with PET-MAD, and its r²SCAN+rVV10 relaxations in our DFT code, 2 runs (96 atoms): 58 to 135 s each on 8 vCPUs (AMD EPYC).", "one phase's r²SCAN+rVV10 relaxations in our DFT code as a clamped film, with starts and steps from PET-MAD (96 atoms): 91 s on 8 vCPUs (AMD EPYC).", "one route's r²SCAN+rVV10 relaxations and elastic bands in our DFT code, with starts and steps from PET-MAD (96 atoms): 547 s on 8 vCPUs (AMD EPYC 9755).", "r²SCAN+rVV10 single points in our DFT code, with a search for lower electronic states and Bader charges (96 atoms): 555 s on 8 vCPUs (AMD EPYC 9755).", "the phases, bands and saddle relaxed again in r²SCAN, in our DFT code, with steps from PET-MAD (96 atoms): 660 s on 8 vCPUs (AMD EPYC 9755).", "r²SCAN single points in our DFT code, with a search for lower electronic states (96 atoms): 90 s on 8 vCPUs (AMD EPYC 9755).", "the phases, bands and saddle relaxed again in PBEsol, in our DFT code, with steps from PET-MAD (96 atoms): 468 s on 8 vCPUs (AMD EPYC 9755).", "PBEsol single points in our DFT code, with a search for lower electronic states (96 atoms): 263 s on 8 vCPUs (AMD EPYC 9755).", "the phases, bands and saddle relaxed again in LDA, in our DFT code, with steps from PET-MAD (96 atoms): 434 s on 8 vCPUs (AMD EPYC 9755).", "LDA single points in our DFT code, with a search for lower electronic states (96 atoms): 242 s on 8 vCPUs (AMD EPYC 9755).", "HSE06 single points in our DFT code, with a search for lower electronic states (96 atoms): 30 s on one H100."]}